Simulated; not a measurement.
{"formula": "FeCrSe4", "space_group": "C2/m", "property": "relaxed structure and formation energy", "method": {"name": "r²SCAN+rVV10", "program": "dft", "known_error": "On layered crystals in our tests, it missed measured formation enthalpies by 0.08 eV per atom and volumes by 1.9% on average. Its competing phases and elements may have used any of our builds. Put on one zero, their energies agreed within 0.13 meV per atom in nine of ten, but about one magnetic run in fifty ended in another state."}, "notes": ["The hull is built from a list of measured and predicted phases of these elements, in the same method. Most of those were relaxed by a learned potential and then loosely by DFT, which in a few left the potential's cell as it was.", "In our tests the cohesive energies of 22 transition metals missed by 0.4 eV per atom on average, and a compound carries its elements' errors in proportion.", "The states at the Fermi level are averaged over about 0.1 eV.", "A label such as Se1 counts that element's sites, in the structure's order.", "Our list of phases has no other structure of this formula, so none was compared.", "Without a U, r²SCAN+rVV10 can turn an insulating sulfide or selenide with moments into a metal, as r²SCAN did GaV₄S₈ in our tests, though most such metals had no gap in HSE06 either.", "r²SCAN+rVV10 can give a metal moments that are too large, or that the real one lacks, and can choose the wrong order."], "structure": {"cell": {"a": 11.394, "b": 7.092, "c": 8.145, "beta": 133.09}, "sites": [["Fe", "4i", 0.2367, 0, 0.4822], ["Cr", "4g", 0, 0.246, 0], ["Se", "4i", 0.0494, 0, 0.8339], ["Se", "4i", 0.468, 0, 0.1778], ["Se", "8j", 0.2087, 0.2493, 0.6594]], "relaxed_in": "r²SCAN+rVV10", "before_relaxation": {"source": "a calculated one from the Alexandria database", "space_group": "P2/m", "cell": {"a": 5.873, "b": 3.45, "c": 5.985, "beta": 90.16}, "sites": [["Fe", "1a", 0, 0, 0], ["Cr", "1f", 0, 0.5, 0.5], ["Se", "2m", 0.248, 0, 0.3297], ["Se", "2n", 0.2414, 0.5, 0.8406]]}}, "values": {"formation_energy_eV_per_atom": -0.472, "energy_above_hull_meV_per_atom": 46, "cohesive_energy_eV_per_atom": 3.72, "band_gap_eV": 0.0, "states_at_fermi_level_per_eV_per_atom": 0.35, "unenhanced_sommerfeld_coefficient_mJ_per_K2_per_mol_of_atoms": 0.82, "density_g_per_cm3": 5.86, "volume_Å3_per_atom": 20.03, "magnetic_order": "antiferromagnetic", "kind_of_order_is_decided_in_this_method": true, "net_moment_μB_per_formula_unit": 0.0, "dimensions_of_bonding": 2, "is_polar": false, "nearest_neighbours_Å": {"Fe–Se": 2.41, "Cr–Se": 2.48}, "neighbours": {"Fe": "6 Se at 2.41 to 2.50 Å [FeSe₆ octahedron, angles 86 to 95°]", "Cr": "6 Se (2 at 2.48, 2 at 2.49 and 2 at 2.50 Å) [CrSe₆ octahedron]", "Se1": "1 Fe at 2.41 Å and 2 Cr at 2.50 Å", "Se2": "2 Cr at 2.49 Å and 1 Fe at 2.50 Å", "Se3": "2 Fe at 2.42 and 2.44 Å and 1 Cr at 2.48 Å"}, "shortest_distances_of_other_pairs_Å": {"Fe–Cr": 3.36, "Cr–Cr": 3.49, "Fe–Fe": 3.55}, "lowest_mixture_of_other_formulas": [{"formula": "FeSe2", "space_group": "Pnnm", "share_of_atoms": 0.5, "formation_energy_eV_per_atom": -0.341, "structure_is_from": "the Materials Project"}, {"formula": "Cr2Se3", "space_group": "R-3", "share_of_atoms": 0.417, "formation_energy_eV_per_atom": -0.834, "structure_is_from": "the Materials Project"}, {"formula": "Se", "share_of_atoms": 0.083}], "energy_above_that_mixture_meV_per_atom": 46}, "notes_on_the_results": {"notes": ["DFT reaches this structure both by itself and after a learned potential has taken the relaxation's first steps. No distortion of lower symmetry was looked for, except any that an order of spins or orbitals brings, so the crystal may be unstable against one.", "The crystal's relaxation began in space group P2/m with 6 atoms in the primitive cell, and didn't keep that symmetry.", "Through its 6 Se, Fe shares edges with 2 Fe and 4 Cr. Through its 6 Se, Cr shares edges with 4 Fe and 2 Cr.", "The strongest bonds, judged by their lengths, form layers, and the shortest contact between those is Se–Se at 3.46 Å.", "The formation energy is relative to ferromagnetic bcc Fe, antiferromagnetic bcc Cr and trigonal Se."]}, "run_times": {"relaxation_and_ground_state": ["The learned potential PET-OMat, first guess at the structure, which DFT may not use (6 atoms): 9 s on 4 vCPUs (Intel Xeon).", "r²SCAN+rVV10 single point, 3 runs (6 atoms): from 8 s to 10 s (both of those: 72 k-points, spin-polarised) on 4 vCPUs (AMD EPYC), summing to 26 s.", "r²SCAN+rVV10 single point, 19 runs (spin-polarised, light settings): from 9 s (6 atoms, 400 k-points) to 47 s (24 atoms, 96 k-points) on 16 vCPUs, summing to 6.8 min.", "r²SCAN+rVV10 relaxation, 12 runs (spin-polarised): from 10 s (6 atoms, 128 k-points, 5 steps) to 2.6 min (24 atoms, 96 k-points, 8 steps) on 16 vCPUs, summing to 11 min.", "r²SCAN+rVV10 single point with band energies (24 atoms, 180 k-points, bands at 144 k-points, spin-polarised): 2.1 min on 16 vCPUs (AMD EPYC).", "Together these used 5.3 vCPU-hours."]}}